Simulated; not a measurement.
{"formula": "CaSc4Te6", "space_group": "Cmcm", "property": "electric field gradients and quadrupole couplings", "method": {"name": "r²SCAN+rVV10", "program": "dft", "known_error": "In our tests on 74 crystals, 83 quadrupole couplings of various elements lay typically 10% from the measured ones, and within 25% four times in five, though small ones can be far off."}, "notes": ["Spin–orbit coupling is left out, which can move the gradients at and beside Te. In our tests it moved some heavy elements' by next to nothing, and Bi's in Bi₂Se₃ by over half."], "caution": "Some of these results are doubtful; see the notes after them.", "structure": {"cell": {"a": 4.156, "b": 13.687, "c": 21.507}, "sites": [["Ca", "4c", 0, 0.1568, 0.25], ["Sc", "8f", 0, 0.091, 0.6268], ["Sc", "8f", 0, 0.3594, 0.5378], ["Te", "4a", 0, 0, 0], ["Te", "4c", 0, 0.8265, 0.25], ["Te", "8f", 0, 0.2704, 0.0867], ["Te", "8f", 0, 0.4525, 0.6595]], "relaxed_in": "r²SCAN+rVV10", "starting_structure": "a calculated one from the Alexandria database"}, "values": {"sites": null}, "ground_state": {"method": "r²SCAN+rVV10", "program": "dft", "energy_above_hull_meV_per_atom": 63, "magnetic_order": "none"}, "notes_on_the_results": {"notes": ["The gradients are for atoms at rest. Vzz is the tensor's principal value of largest size, in 10²¹ V/m², and η its asymmetry. C_Q is the size of eQVzz/h, for ⁴⁵Sc, which has spin 7/2 and Q = −220 mb (Stone, IAEA, INDC(NDS)-0833, 2021). A site's number counts its element's sites in the structure's order. None is given as a value, since a gradient at Sc didn't settle.", "The gradient at Sc1 didn't settle, since its Vzz of about +0.18 changes by 0.07 on a coarser mesh of k-points.", "At Sc2, Vzz = −2.07 towards a neighbouring Te and η = 0.08, so ⁴⁵Sc has C_Q = 11.0 MHz and its highest NQR line at 2.36 MHz. A coarser mesh of k-points changes it by 8%.", "Vzz at other sites: Ca +2.57, Te1 +1.92 (with η = 0.98, so of unsure sign), Te2 −9.36 (with η = 0.81, so of unsure sign), Te3 −2.79, Te4 +2.02 (with η = 0.97, so of unsure sign).", "At another element's site that isn't called unsure, a coarser mesh of k-points may change the gradient by up to a quarter, or by 0.04 × 10²¹ V/m² where it is small."]}, "run_times": {"this_property": ["r²SCAN+rVV10 single point with electric field gradients, 2 runs (22 atoms): 22 s (160 k-points) and 1.8 min (300 k-points) on 16 vCPUs."]}}